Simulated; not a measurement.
{"formula": "CoSbSe", "space_group": "P2_13", "property": "band gap", "method": {"name": "HSE06, without phonons or spin–orbit coupling, but for the values that name the coupling", "program": "dft", "known_error": "In our tests on eight compounds of Cr, Fe, Co or Ni without moments, HSE06's gap was always wider than the measured one, by 0.5 to 2.3 eV, about as much as it lay above plain r²SCAN's."}, "notes": ["If this gap lies between the filled and the empty d levels of Co, HSE06 may overstate it, since in pyrite it sets such levels over 1 eV farther apart than GW does (Zhang and Jiang, 2021, Front. Chem. 9, 747972).", "HSE06's band edges were sought on its k-mesh, at points where the ground state's bands lie at or near their edges, and where its own levels pointed to a narrower gap. So a place that symmetry doesn't fix is usually taken from those bands, and is only rough.", "The change that spin–orbit coupling makes to the gap is from HSE06 made self-consistent with it.", "Coordinates of k are in the reciprocal axes of the conventional cell."], "caution": "The crystal's structure or ground state is in some doubt; see the notes after the results.", "values": {"band_gap_eV": 1.22, "gap_type": "indirect", "valence_top_at": "near k = (0.33, 0.33, 0)", "conduction_bottom_at": "near k = (0.09, 0, 0.03)", "least_direct_gap_eV": 1.35, "least_direct_gap_at": "near k = (0.2, 0, 0)", "band_gap_with_spin_orbit_eV": 1.17, "least_direct_gap_with_spin_orbit_eV": 1.33}, "structure": {"cell": {"a": 6.006}, "sites": [["Co", "4a", 0.2583, 0.2583, 0.2583], ["Sb", "4a", 0.6218, 0.6218, 0.6218], ["Se", "4a", 0.8751, 0.8751, 0.8751]], "relaxed_in": "r²SCAN", "starting_structure": "a calculated one from the Alexandria database"}, "ground_state": {"method": "r²SCAN", "program": "dft", "energy_above_hull_meV_per_atom": 26, "band_gap_eV": 0.71, "band_gap_with_spin_orbit_eV": 0.67, "magnetic_order": "none"}, "notes_on_the_results": {"notes": ["The remaining notes are on the crystal's structure and ground state.", "The crystal lies 26 meV per atom above another structure of this formula, one built by analogy with a form of CoSbS, in space group Pmn2_1."]}, "run_times": {"this_property": ["HSE06 single point with band energies, 2 runs (12 atoms): 26 s (3×3×3 k-mesh, bands at 2 k-points) and 73 s (5×5×5 k-mesh, bands at 6 k-points) on 16 vCPUs (Intel Xeon).", "HSE06+SOC single point with band energies (12 atoms, 3×3×3 k-mesh, bands at 2 k-points): 4.5 min on 32 vCPUs (Intel Xeon).", "Together these used 2.8 vCPU-hours."]}}